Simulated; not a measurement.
{"formula": "ZrTaP", "space_group": "Pnma", "property": "optical response and colour of a metal", "method": {"name": "r²SCAN", "program": "dft", "known_error": "In our tests on 21 metals, its reflectance near 633 nm missed the measured one by 4 percentage points in the median, but by 19 to 28 in copper, TiN and AuAl₂, and in an earlier test by 38 in VN."}, "notes": ["The spectrum is that of independent particles, without local fields or spin–orbit coupling. The free electrons' damping isn't calculated, but taken as 0.1 eV. The transitions between bands are smeared by 0.1 eV, and their lifetimes, which would smooth peaks and dips, are left out.", "A reflectance is a flat surface's at normal incidence, and the colour is that of its mirror reflection in daylight. They and ε are means over polarisations. The film is free-standing and has that mean ε, and the sunlight is AM1.5G. The sphere is far smaller than the wavelength, and a value for a range is a mean over photon energy.", "The lowest plasmon is taken as the first energy at which ε₁ rises through zero with an ε₂ under 2, or under 5 if that zero is sharp. The strongest peak of energy loss can lie far higher. Over 8 eV ε₁ often grazes zero, so the plasmon can be many eV wide, and another zero could have counted. Its energy hasn't been tested against measurement."], "values": {"unscreened_plasma_energy_of_free_electrons_eV": 3.3, "least_unscreened_plasma_energy_over_polarisations_eV": 3.04, "polarisation_of_plasmon_and_onset": "along a", "lowest_plasmon_eV": 20.19, "interband_onset_eV": null, "reflectance_percent": {"450 nm": 51, "550 nm": 54, "633 nm": 55, "650 nm": 54}, "permittivity_at_633_nm": {"ε1": 3.8, "ε2": 25}, "interband_ε2": {"0.5 eV": 64, "0.75 eV": 42, "1 eV": 36, "1.25 eV": 30, "1.5 eV": 26, "2 eV": 24, "3 eV": 15, "5 eV": 12}, "colour_CIELAB": {"L*": 79, "a*": -1, "b*": 3, "C*": 3}, "sunlight_absorbed_by_an_opaque_piece_percent": 44, "daylight_through_a_10_nm_film_percent": 20, "width_of_hyperbolic_range_eV": 0.0, "absorption_of_a_small_sphere_in_water_um2_per_um3": {"400 to 700 nm": 13, "700 to 1350 nm": 4.6}, "mean_interband_ε2_from_800_to_2500_nm": 37}, "structure": {"cell": {"a": 6.886, "b": 3.562, "c": 8.295}, "sites": [["Zr", "4c", 0.0324, 0.25, 0.1687], ["Ta", "4c", 0.1396, 0.25, 0.5597], ["P", "4c", 0.2634, 0.25, 0.8568]], "relaxed_in": "r²SCAN", "starting_structure": "a calculated one, made by putting other elements into a structure from the Materials Project or the Crystallography Open Database and relaxing it with the learned potential PET-OMat"}, "ground_state": {"method": "r²SCAN", "program": "dft", "energy_above_hull_meV_per_atom": 0, "magnetic_order": "none"}, "notes_on_the_results": {"notes": ["The free electrons' plasma energy is 3.30 eV (3.5 along a, 3.0 along b and 3.4 along c). The plasmon is given for light polarised along a, where the crystal conducts best. That polarisation's ε₁ first rises through zero at 1.42 eV, but with an ε₂ of 26 that is too damped to count as a plasmon. The lowest zero that is sharp, or has little loss, is the plasmon at 20.19 eV.", "For light polarised along a, the ε₂ of the transitions between bands is already over 1 at 0.3 eV, the lowest energy that is looked at, so no onset is given. A clear window, in which it stays under 1 just above the plasmon, is looked for only where the plasmon lies under 5 eV.", "At 633 nm, depending on the polarisation, it reflects 55% along a, 58% along b and 51% along c, a contrast of 7 points.", "The absorption of a small sphere of it in water has no strong, clear peak between 0.5 and 5 eV, but rises to 41 μm² per μm³ by 5 eV. The sphere's plasmon needs ε₁ near −3.5 and a small ε₂.", "From 6.20 eV to 8 eV, the highest that is looked at, ε₁ is negative for one polarisation and positive for another, and that is the widest of several such stretches. But to count as hyperbolic it has to be larger in size than ε₂ in both, and no such range is 0.05 eV wide. Within that stretch it comes nearest at 6.40 eV, where ε is −1.3 + 8.2i along a, −2.1 + 7.1i along b and 1.3 + 7.6i along c."]}, "run_times": {"this_property": ["r²SCAN single point with independent-particle optics (12 atoms, 288 k-points, 144-point k-mesh for the optics, 165 bands, k·p interpolation between the k-points): 2.0 min on 4 vCPUs (AMD EPYC)."]}}